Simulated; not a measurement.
{"formula": "CsIrO4", "space_group": "I4_1/a", "property": "orbital make-up of the electronic states", "method": {"name": "r²SCAN, with Löwdin's projections of the states", "program": "our DFT code", "known_error": "In our tests on 61 crystals, our DFT code and VASP agreed within 0.05 eV on a centre and 1 point on a share nine times in ten, but another choice of orbitals often changes a share by 10 to 60% of itself, and typically moves a centre by 0.1 eV, or by 0.3 for an early metal's d and 0.7 for a metal's p."}, "notes": ["Our DFT code projects the states on free atoms' orbitals, made orthogonal by Löwdin's method, and our own script averages over energy, so counts and shares are approximate.", "A shell's centre is the mean energy of the middle 80% of its filled states, over all its element's atoms, and its marks are the means around their 10% and 90% points. Its count includes its share of the bonds, so a formally empty shell has one too.", "What a shell has below the lowest energy that is counted, as in the 2s bands of N, O and F, is left out, so its count can be short.", "Energies are from the valence-band top, and states are counted down to −12 eV, or −17 for Cs 5p. A shell may have gaps between its marks, so its centre is a mean and needn't be a level. Weight in a distant band can pull a mark far out, and the centre too.", "The shares of the highest filled and the lowest empty state are means over any states that are degenerate with them. Those within 0.3 eV can differ, since a flatter band nearby can outweigh that state.", "The rest of the states lies in shells that aren't named, such as most elements' outer s, or in no orbital, as between the atoms. Most metals' empty p shells aren't projected on, so their neighbours' counts and shares take in part of that weight.", "The empty d shell of Cs isn't projected on, so the other atoms' shares take in part of that weight.", "These states are calculated without spin–orbit coupling, which would split Cs 5p and Ir 5d.", "The remaining notes are on the crystal's structure and ground state.", "The magnetic orders were compared without spin–orbit coupling, which is strong on Ir, and can change which is lowest.", "r²SCAN can choose the wrong magnetic order, or give one to a crystal that really has none."], "caution": "The crystal's structure or ground state is in some doubt; see the notes after the results.", "structure": {"origin_choice": 2, "cell": {"a": 6.095, "c": 13.894}, "sites": [["Cs", "4a", 0, 0.25, 0.125], ["Ir", "4b", 0, 0.25, 0.625], ["O", "16f", 0.1018, 0.0355, 0.6973]], "relaxed_in": "r²SCAN", "starting_structure": "a calculated one, made by putting other elements into a structure from the Materials Project or the Crystallography Open Database and relaxing it with the learned potential PET-OMat"}, "values": {"filled_shells": {"Cs 5p": {"electrons_per_atom": 5.9, "centre_eV": -7.18, "lower_mark_eV": -7.8, "upper_mark_eV": -6.1}, "Ir 5d": {"electrons_per_atom": 5.8, "centre_eV": -6.66, "lower_mark_eV": -7.7, "upper_mark_eV": -2.4}, "O 2p": {"electrons_per_atom": 4.7, "centre_eV": -3.88, "lower_mark_eV": -7.2, "upper_mark_eV": -1.5}}, "shares_within_0.3_eV_of_the_valence_band_top_percent": {"O 2p": 64, "Ir 5d": 33, "the rest": 3}, "shares_within_0.3_eV_of_the_conduction_band_bottom_percent": {"O 2p": 58, "Ir 5d": 38, "the rest": 3}, "shares_of_the_highest_filled_state_percent": {"O 2p": 65, "Ir 5d": 33, "the rest": 2}, "shares_of_the_lowest_empty_state_percent": {"O 2p": 57, "Ir 5d": 38, "the rest": 5}}, "ground_state": {"method": "r²SCAN", "program": "our DFT code", "energy_above_hull_meV_per_atom": 94, "magnetic_order": "antiferromagnetic"}, "notes_on_the_results": {"notes": ["The highest energy at which Cs 5p holds most of the states is −7.62 eV, with no empty range between that and the next filled states.", "The remaining notes are on the crystal's structure and ground state.", "Another structure of this formula, one from Alexandria in space group C2/c, lies 75 meV per atom below the crystal.", "Without a U, the gap in r²SCAN of a compound with moments on an open d shell can be several times too narrow."]}, "run_times": {"this_property": ["Our DFT code, r²SCAN single point with density of states (24 atoms, 60 k-points, 400-point k-mesh for the density of states, spin-polarised): 2.4 min on 16 vCPUs (Intel Xeon)."]}}